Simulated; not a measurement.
{"step": "Cu(CH3CH(CH2)CH3)* → Cu(CH3C(CH2)CH3)* + H*", "abbreviations": {"CH3CH(CH2)CH3": "isobutyl, C4H9"}, "face": "θ-CuAl₂(001)", "about": "Part of a network of reactions for the thermal atomic layer deposition of CuAl2 on itself. The slab was cut from the crystal at rev-vdW-DF2's lattice (a = 6.044, c = 4.870 Å), and is 7.1 Å thick, with its lowest 55% of atoms held and Al outermost. In rev-vdW-DF2 it had the lowest surface energy of 29 endings of 9 low-index faces that aren't polar, each in its smallest cell, at chemical potentials midway between those of the film's equilibria with its two neighbouring solids. In rev-vdW-DF2's tests of this slab with Cl, CO and an adatom, a finer k-mesh than the energies' moved an energy of adsorption by up to 0.07 eV (5.8%), a wider cell (where the site was the same) by 0.02 eV (1.8%), and more held layers by 0.10 eV (8.0%), where the percentages are of those energies' mean size. The film is taken to be this form of the crystal, though it may grow in another, or be amorphous.", "method": "Plane-wave PAW DFT in our DFT code. rev-vdW-DF2 made the structures and vibrations, from starts that learned potentials proposed, and r²SCAN+rVV10, optB88-vdW and RPBE are single points on those structures. optB88-vdW is close kin to rev-vdW-DF2, so their agreement shows little, and RPBE has no dispersion, so it binds large fragments too weakly. A star marks what is adsorbed. Each fragment is alone in its cell on a clean face, where a film that grows is crowded and rough. Energies are electronic, with no zero-point energy unless they say so. The slab is Al64Cu24, with its lowest 48 atoms held, in a cell of 1.46 nm² by 25 Å, with a dipole correction. Its k-mesh is 3×3 for structures and 3×3 for energies, which are extrapolated from a Gaussian smearing of 0.2 eV. Each energy had a search for lower electronic states. rev-vdW-DF2's also tested for a magnet, and the other methods have spin only where it found one. Wavenumbers are with the slab held still, so by the reduced mass the stretch of a bond to one of its atoms is too low, by up to about half where that atom is much the lighter. Reactants and products are each at their lowest found, and apart, from runs that aren't among those timed here. Atoms count as bonded within 1.22 times the sum of their covalent radii plus 0.1 Å, and hollows of different stacking aren't told apart.", "search": "The learned potential PET-MAD began 18 scans and 40 guesses with the bonds half made, and refined the lowest, which it also tried at 24 other places. Another learned potential climbed from 32 copies of the lowest tops. DFT tried 2 of the lowest paths, and a lower one may exist. Moves between sites and conformers are taken to be faster than the step. One calculator jumped between all these structures, which is the likely cause of any warning on its trajectory's energy.", "known_errors": ["Against 15 barriers of small molecules on Ru, Rh, Ir and NiAl, derived from measurements (three are those of functionals that match molecular beams, one of them RPBE), the mean absolute error was 0.41 eV (46% of the mean size) in rev-vdW-DF2, 0.50 (55%) in r²SCAN+rVV10, 0.35 (39%) in optB88-vdW and 0.16 (18%) in RPBE. On average rev-vdW-DF2 put the 7 from the gas 0.56 eV (77%) too low, the 5 splittings on the surface 0.29 eV (31%) too low and the 3 recombinations 0.28 eV (22%) too high. In rev-vdW-DF2, 29 differences between them of over 0.2 eV (0.87 on average) were 58% off, and 86% had the right sign. So rev-vdW-DF2 missed our pass mark (0.2 eV and 25%, with differences under 50% off and 85% right in sign). RPBE met it. Trends between faces are barely tested. No measured case had a halogen, a precursor or a large ligand, or was on Mo or a silicide.", "In all 26 whole reactions that were checked against tabulated enthalpies (of metal halides, carbonyls and RuO₄), all four methods put the way from the gaseous precursor to the film too far uphill, by a mean 1.6 to 1.9 eV a molecule (47% to 57% of the mean size). Their spread doesn't show this error, and how it's shared among the steps is unknown.", "A random 162 steps were searched again on PET-MAD alone, about three times as hard and from another seed. In rev-vdW-DF2 its top was over 0.1 eV lower (about 14% of a typical barrier) in 24, and that much higher in 11. Only 10 of the lower ones were converged saddles that lead to the products, and those were at most 0.5 eV lower.", "As a test of the program alone, VASP made r²SCAN+rVV10 single points on the same structures for 1099 steps of smaller fragments without spin. Its barriers differed from our DFT code's by a mean 0.004 eV (0.6% of their mean size), and by at most 0.03."], "outcome": "The top is a saddle that was converged on DFT's forces, with a negative curvature along its mode. DFT relaxations from its two sides gave the structures before and after it. Those could stop at 0.05 eV/Å, so either may be a shelf and no true minimum.", "top_above_the_reactants_eV": {"rev-vdW-DF2": 0.71, "r²SCAN+rVV10": 0.6, "optB88-vdW": 0.77, "RPBE": 0.86, "range": "0.26 eV, 35% of their mean size (0.17 eV without RPBE)"}, "reaction_energy_eV": {"rev-vdW-DF2": 0.16, "r²SCAN+rVV10": 0.14, "optB88-vdW": 0.13, "RPBE": 0.27, "range": "0.14 eV, 80% of their mean size (0.03 eV without RPBE)", "signs": "agree"}, "rates": {"about": "By transition-state theory, at kT/h over the highest in free energy of the top and the two sides, with no tunnelling, diffusion or count of equivalent paths. Where two fragments meet, a constant is per site, and is to be multiplied by both coverages. The adsorbate's atoms vibrate harmonically on a rigid slab, with imaginary modes and those under 50 cm⁻¹ raised to that, which understates the entropy of what is loosely bound.", "°C": [200, 300, 400], "forward": {"rev-vdW-DF2_zero_point_change_to_the_top_eV": -0.14, "rev-vdW-DF2_prefactor_over_the_top_at_300_°C_per_s": "5.0e+12", "log10_rate_constant_per_s": {"rev-vdW-DF2": [6.6, 7.7, 8.5], "r²SCAN+rVV10": [7.7, 8.6, 9.3], "optB88-vdW": [5.8, 7.1, 8.0], "RPBE": [5.0, 6.4, 7.4], "range": [2.7, 2.2, 1.9], "range_without_RPBE": [1.9, 1.5, 1.3]}}, "backward": {"rev-vdW-DF2_zero_point_change_to_the_top_eV": -0.01, "rev-vdW-DF2_prefactor_over_the_top_at_300_°C_per_s": "3.8e+12", "log10_rate_constant_per_s": {"rev-vdW-DF2": [6.8, 7.8, 8.5], "r²SCAN+rVV10": [7.7, 8.6, 9.2], "optB88-vdW": [5.8, 7.0, 7.8], "RPBE": [6.4, 7.5, 8.2], "range": [1.9, 1.6, 1.4], "range_without_RPBE": [1.9, 1.6, 1.4]}}}, "in_rev-vdW-DF2": {"apart": {"Cu(CH3CH(CH2)CH3)*": "Cu to 4 Al and 1 Cu", "Cu(CH3C(CH2)CH3)*": "Cu to 4 Al and 1 Cu", "H*": "H to 1 Al"}, "along_the_path": {"before": {"eV_against_the_top_on_the_structures_mesh": -0.62, "parting_C5–H6_Å": 1.11, "bonded": "Cu to 4 Al and 1 Cu"}, "top": {"eV_against_the_top_on_the_structures_mesh": 0.0, "parting_C5–H6_Å": 1.49, "bonded": "Cu to 4 Al and 1 Cu"}, "after": {"eV_against_the_top_on_the_structures_mesh": -0.54, "parting_C5–H6_Å": 2.56, "bonded": "Cu to 4 Al and 1 Cu; H to 1 Al"}}, "at_the_top": {"bonds_to_the_slab_Å": {"Cu1–Cu(s)": [2.37], "Cu1–Al(s)": [2.51, 2.6, 2.61, 2.63]}, "own_bonds_Å": {"Cu1–C2": 2.02, "Cu1–C5": 2.21, "C2–C5": 1.45, "Cu1–H6": 1.68, "C5–C7": 1.52, "C5–C11": 1.52}, "bader_charge_e": -0.83, "bader_charges_e": {"Cu1": -0.46, "C2": -0.19, "C5": -0.04, "C7": 0.03, "C11": 0.04}, "work_function_eV": {"clean": 4.06, "with_it": 3.69}, "d_band_centre_of_the_bonded_atoms_when_clean_eV": -3.8, "largest_move_of_a_slab_atom_Å": 0.13, "wavenumbers_cm-1": "855i 46 48 61 103 114 142 176 224 244 251 372 391 431 521 684 804 811 841 930 951 1001 1017 1090 1236 1279 1349 1363 1418 1420 1423 1426 1444 1456 2926 2929 2992 2995 3011 3013 3024 3109", "structure_Å": "Cu1 0.00 0.00 1.29; C2 0.29 0.49 3.22; H3 -0.24 1.41 3.47; H4 1.36 0.49 3.46; C5 -0.43 -0.76 3.31; H6 -0.78 -1.32 1.97; C7 0.36 -1.97 3.78; H8 -0.16 -2.91 3.55; H9 1.35 -2.01 3.32; H10 0.48 -1.91 4.88; C11 -1.86 -0.69 3.82; H12 -2.40 0.15 3.38; H13 -1.84 -0.55 4.92; H14 -2.42 -1.62 3.60; Cu(s) 0.00 -0.05 -1.08; Al(s) 0.94 2.01 0.12; Al(s) 2.10 -1.01 0.07; Al(s) -2.09 0.97 0.06; Al(s) -0.95 -2.11 0.10"}}, "run_times": ["a search for a fragment's poses with the learned potential PET-MAD (102 atoms): 769 s on 16 vCPUs (AMD EPYC).", "a search for a step's saddles with the learned potential PET-MAD (102 atoms): 2,270 s on 16 vCPUs (Intel Xeon).", "rev-vdW-DF2 search for a saddle and its ends in our DFT code, with the learned potential PET-MAD choosing the steps, 2 runs (102 atoms): 544 to 817 s each on 32 vCPUs (AMD EPYC).", "rev-vdW-DF2 relaxation of a slab in our DFT code (88 atoms): 45 s on 16 vCPUs (AMD EPYC).", "rev-vdW-DF2 single point on a slab in our DFT code, with a search for lower electronic states, 3 runs (88 to 102 atoms): 29 to 332 s each on 16 vCPUs (AMD EPYC).", "r²SCAN+rVV10 single point on a slab in our DFT code, with a search for lower electronic states, 2 runs (88 to 102 atoms): 112 to 153 s each on 16 vCPUs (AMD EPYC).", "optB88-vdW single point on a slab in our DFT code, with a search for lower electronic states, 2 runs (88 to 102 atoms): 32 to 60 s each on 16 vCPUs (AMD EPYC).", "RPBE single point on a slab in our DFT code, with a search for lower electronic states, 2 runs (88 to 102 atoms): 34 to 43 s each on 16 vCPUs (AMD EPYC).", "searches for saddles and their ends with a learned potential, and not DFT (102 atoms): 22 s on one shared H100.", "rev-vdW-DF2 force constants of an adsorbate by finite differences in our DFT code, 3 runs (102 atoms): 560 to 2,638 s each on 16 vCPUs (AMD EPYC, Intel Xeon)."]}